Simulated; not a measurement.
{"formula": "Rb2NiPt2S4", "space_group": "Fmmm", "property": "Bader charges", "method": {"name": "r²SCAN+rVV10, with Bader's analysis of the density", "program": "our DFT code", "known_error": "In our tests on over 100 crystals, our DFT code's and VASP's mean charges of an element differed by 0.01 e in the median, and by about 0.3 e at most, in perchlorates, where our DFT code's match a calculation with all the electrons."}, "notes": ["A Bader charge is not an oxidation state: in a salt it's usually smaller, and in an alloy it also counts how the atoms share the space.", "Our own script averages the atoms' charges, and gives any maximum of the density on a bond between two like atoms of a non-metal or metalloid to those atoms.", "The values leave out spin–orbit coupling."], "caution": "The crystal's structure or ground state is in some doubt; see the notes after the results.", "values": {"mean_charges_e": {"Rb": 0.83, "Ni": 0.53, "Pt": 0.11, "S": -0.6}, "mean_basin_volumes_Å3": {"Rb": 27.2, "Ni": 12.8, "Pt": 21.7, "S": 25.7}}, "structure": {"cell": {"a": 6.434, "b": 10.072, "c": 13.169}, "sites": [["Rb", "8i", 0, 0, 0.3435], ["Ni", "4a", 0, 0, 0], ["Pt", "8e", 0.25, 0.25, 0], ["S", "16m", 0, 0.1638, 0.1121]], "relaxed_in": "r²SCAN+rVV10", "starting_structure": "a calculated one from the Open Quantum Materials Database"}, "ground_state": {"method": "r²SCAN+rVV10", "program": "our DFT code", "energy_above_hull_meV_per_atom": 4, "magnetic_order": "none"}, "notes_on_the_results": {"notes": ["The remaining notes are on the crystal's structure and ground state.", "At its size, the gap in r²SCAN+rVV10 is typically 20 to 40% too narrow, by our tests, and can be under half the real one."]}, "run_times": {"this_property": ["Our DFT code, r²SCAN+rVV10 single point with Bader charges (9 atoms, 192 k-points): 42 s on 4 vCPUs (Intel Xeon)."]}}